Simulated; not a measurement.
{"formula": "NaGe3P3", "space_group": "Pmc2_1", "property": "the gap in a hybrid whose exact exchange follows the crystal's screening at every distance", "method": {"name": "a range-separated dielectric-dependent hybrid, starting from the crystal as relaxed in r²SCAN", "program": "dft", "run_in": "DD-RSH-CAM with spin–orbit coupling", "in_general": "DD-RSH-CAM (Chen et al., 2018, Phys. Rev. Materials 2, 073803) has full exact exchange at short range, and at long range a share 1/ε∞, by r²SCAN. Elements beyond Ni bring spin–orbit coupling, except beside some lanthanides. Zero-point motion is omitted. On 37 semiconductors without O or Cu, at measured cells, its mean error was 0.16 eV, and plain HSE06's 0.22. Many oxides' gaps are 0.5 to 1 eV too wide. The DFT code gives the permittivity, the screening and the levels. Our own scripts fit the range, and find the band edges, taking levels between the k-mesh's points from a like hybrid of shorter range."}, "notes": ["The DFT code calculated the crystal as relaxed in r²SCAN, with no atom moved, and made its orbitals self-consistent in the dielectric-dependent hybrid DD-RSH-CAM. Here its share of exact exchange falls from 100% at short range to 11.9% at long range, and the rest is PBE's. The share is half way down when two electrons are 0.40 Å apart."], "caution": "Some of these results are doubtful; see the notes after them.", "values": {"band_gap_by_DD-RSH-CAM_in_eV": 1.95, "excess_of_the_least_direct_gap_over_the_band_gap_by_DD-RSH-CAM_in_eV": 0.26, "electronic_permittivity_by_r²SCAN": 8.4, "inverse_range_of_the_screening_in_Å⁻¹": 1.18}, "structure": {"cell": {"a": 3.63, "b": 8.412, "c": 10.444}, "sites": [["Na", "2a", 0, 0.1345, 0], ["Ge", "2a", 0, 0.2053, 0.2854], ["Ge", "2a", 0, 0.502, 0.8508], ["Ge", "2b", 0.5, 0.317, 0.5853], ["P", "2a", 0, 0.2725, 0.7209], ["P", "2b", 0.5, 0.129, 0.4226], ["P", "2b", 0.5, 0.434, 0.9875]], "relaxed_in": "r²SCAN", "starting_structure": "a measured one from the Crystallography Open Database"}, "notes_on_the_results": {"notes": ["The share at long range is the inverse of the electronic permittivity, which by perturbation theory in r²SCAN is 8.40, the mean of the principal values 6.64, 8.53 and 10.04. One share is a rough description of screening that differs so much by direction.", "The inverse range, μ = 1.18 Å⁻¹, is fitted to the screening, as calculated at 1334 wavevectors in the random-phase approximation on r²SCAN's bands.", "Band gap in DD-RSH-CAM, with spin–orbit coupling: 1.95 eV, indirect, from the zone-boundary point k = (0, 0.5, 0) to the zone-boundary point k = (0.5, 0, 0). The least direct gap is 2.21 eV, at a point near k = (0, 0, 0.44). Without the coupling the band gap is the same. The change that the coupling makes was found on a coarser k-mesh. Here k is in the reciprocal axes of the conventional cell."]}, "run_times": {"this_calculation": ["r²SCAN DFPT permittivity and Born charges with their ground state (14 atoms, 60 k-points, 420-point k-mesh for the density and further k-points of its own for the field's response): 94 s on 16 vCPUs (AMD EPYC).", "RPA@r²SCAN dielectric matrix at one q-point with its ground state (14 atoms, 3 k-points, 1,330 empty bands, 150 eV screening cutoff): 57 s on 16 vCPUs (Intel Xeon).", "DD-RSH-CAM single point, 2 runs (14 atoms): 28 s (12 k-points) and 1.7 min (48 k-points) on 16 vCPUs (AMD EPYC).", "DD-RSH-CAM's screened stand-in single point with band energies, 2 runs (14 atoms): 68 s (12 k-points, bands at 5 k-points) and 2.0 min (48 k-points, bands at 2 k-points) on 16 vCPUs.", "r²SCAN+SOC single point with band energies (14 atoms, 20 k-points, with a search for the band edges over many further k-points): 38 s on 16 vCPUs (Intel Xeon).", "DD-RSH-CAM+SOC single point (14 atoms, 12 k-points): 8.8 min on 16 vCPUs (Intel Xeon).", "DD-RSH-CAM's screened stand-in+SOC single point with band energies (14 atoms, 12 k-points, bands at 3 k-points): 13 min on 16 vCPUs (Intel Xeon).", "Together these used 7.9 vCPU-hours."]}}